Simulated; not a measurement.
{"material": "amorphous B₂Ca₂O₅ on monolayer WSe₂", "family": "amorphous insulators on monolayer channels", "design": {"channel": "WSe2", "host": "B", "guest": "Ca", "share": 0.5, "nitrogen": 0}, "what": "one periodic stack of amorphous B₂Ca₂O₅ and monolayer WSe₂, with two interfaces", "formula": "Ca32W12B32H8O84Se24", "method": "A stack is periodic, with one perfect trigonal prismatic sheet of 12 formula units between the two faces of a film of the insulator. The film was melted and quenched alone by the learned potential PET-MAD, with every mass set to 25 u, and four hydrogens on each face, which extra anions balance (two H₂O in an oxide). Restraints kept it within 21 Å, the anions apart, and each hydrogen on an anion near its face. That potential, with D3's dispersion, laid the sheet on the film and set the stack's height. Then r²SCAN+rVV10 relaxed its atoms for up to about eight steps at Γ, and r²SCAN at one other k-point lined up the sheet and the film's middle by the potentials at their atoms. The insulator's edges are medians over 6 cells of the glass alone, which PET-MAD quenched and r²SCAN relaxed. They are from PBE0 with 1/ε∞ of exact exchange, in one snapshot of PET-MAD's zero-point and 300 K vibrations. The sheet is cut from the 2H crystal, as r²SCAN+rVV10 relaxes that. Its edges are the free sheet's in HSE06, each moved as spin–orbit coupling moves r²SCAN's. The code is our DFT code, but for the crystal, the spin–orbit shifts and the glass's ε∞, which are VASP's.", "check_against_measurements": {"summary": "This method failed its check, against 20 barriers for holes by photoemission on MoS₂ and WS₂ of one or more layers. A change of insulator was 1.31 eV off (root mean square), where 0.5 was allowed and predicting no change gives 1.28. The values were 1.0 eV off, and the worst, one each of TiO₂ and ZnO, 2.5 eV. Three changes of channel on silica were 0.95 eV off, against 0.57. Six conduction edges by internal photoemission were from 0.4 eV too low to 1.4 eV too high. These figures are from before hydrogen was tethered to the anions in the melt. The channel's gap, which the barrier for electrons subtracts, is unchecked, as are the density, the permittivity and the bonds.", "properties": {}}, "caveats": ["The barriers rest on the dipoles of the film's faces, which the potential and the assumed amount of hydrogen set, and the standard errors leave that out. The potential feels no long-range field, and nothing keeps a film unpolarised. So a stack's barriers are for the film's middle, between faces whose own can differ by 2 eV. An insulator that is grown on a sheet may meet it quite differently, and its screening of the sheet's gap isn't included.", "A stack has a gap if r²SCAN gives it over 0.3 eV at its one k-point. The others are averaged in, and the mean is unsound if they are the majority.", "By our own rule, a cell is partly crystallised if its cations' strongest Bragg peak is over half a perfect crystal's. Glassy ones have 0.15 to 0.4 of it, and some lie between.", "The hybrid's gaps of these glasses can miss those of real films by about 2 eV either way. Silica's is 9.9 eV against a measured 8.9 (Afanas'ev and Stesmans, 2000).", "The quick quench leaves defects in some films, such as molecules of water, or silicon with under four anions."], "this_stack": {"electron_barrier_ev": 3.06, "hole_barrier_ev": 2.424, "r2scan_gap_at_one_k_point_ev": 2.137}, "mean_of_all_stacks": {"electron_barrier_ev": 2.714, "hole_barrier_ev": 2.768, "percent_with_a_gap": 100.0}, "partly_crystallised": false, "strongest_bragg_peak_of_the_cations": 0.155, "closest_pair_across_without_hydrogen": {"atoms": "Se–O", "angstrom": 2.95}, "hydrogens_on_no_anion": 0, "oxygens_with_two_or_more_hydrogens": 1, "quench_ps": 15.3, "structure_from_learned_potential": {"lattice_angstrom": [[11.424, 0.0, 0.0], [-5.712, 9.894, 0.0], [0.0, 0.0, 25.488]], "sites_fractional": [["W", 0.1763, 0.6727, 0.0588], ["Se", 0.8427, 0.3411, 0.9956], ["Se", 0.8442, 0.3389, 0.1258], ["W", 0.3431, 0.0065, 0.06], ["Se", 0.0091, 0.6723, 0.9944], ["Se", 0.0126, 0.6743, 0.1255], ["W", 0.1766, 0.1724, 0.0595], ["Se", 0.8437, 0.8387, 0.9941], ["Se", 0.8439, 0.8406, 0.1248], ["W", 0.3442, 0.5057, 0.059], ["Se", 0.0105, 0.1729, 0.9938], ["Se", 0.0099, 0.1726, 0.1245], ["W", 0.5109, 0.8402, 0.0588], ["Se", 0.1768, 0.5055, 0.9938], ["Se", 0.1767, 0.5051, 0.123], ["W", 0.5099, 0.3389, 0.0606], ["Se", 0.1765, 0.0054, 0.9946], ["Se", 0.177, 0.0068, 0.1253], ["W", 0.6775, 0.6738, 0.0601], ["Se", 0.3446, 0.3388, 0.9942], ["Se", 0.343, 0.3394, 0.1247], ["W", 0.8442, 0.0065, 0.059], ["Se", 0.5113, 0.6731, 0.9939], ["Se", 0.5096, 0.6736, 0.1242], ["W", 0.6769, 0.1733, 0.0603], ["Se", 0.3436, 0.8404, 0.994], ["Se", 0.343, 0.8383, 0.1238], ["W", 0.8453, 0.507, 0.0612], ["Se", 0.5102, 0.1731, 0.995], ["Se", 0.5096, 0.172, 0.1258], ["W", 0.0105, 0.8396, 0.06], ["Se", 0.6791, 0.5066, 0.997], ["Se", 0.6766, 0.5065, 0.1258], ["W", 0.0091, 0.3385, 0.0592], ["Se", 0.6775, 0.0079, 0.9942], ["Se", 0.6776, 0.0056, 0.1242], ["B", 0.3338, 0.5602, 0.5983], ["O", 0.8621, 0.0803, 0.3483], ["Ca", 0.8239, 0.035, 0.4974], ["O", 0.6948, 0.1338, 0.3127], ["O", 0.9232, 0.3762, 0.5894], ["B", 0.4557, 0.3282, 0.743], ["O", 0.8888, 0.47, 0.8367], ["O", 0.5255, 0.4555, 0.3673], ["O", 0.7561, 0.555, 0.3465], ["Ca", 0.1058, 0.0989, 0.824], ["O", 0.9488, 0.1896, 0.6897], ["B", 0.57, 0.0788, 0.6689], ["O", 0.1819, 0.6257, 0.2369], ["B", 0.383, 0.1718, 0.5236], ["O", 0.6621, 0.8727, 0.561], ["O", 0.8525, 0.2253, 0.8906], ["O", 0.9721, 0.8144, 0.4368], ["Ca", 0.8132, 0.0123, 0.6362], ["Ca", 0.896, 0.5755, 0.4381], ["Ca", 0.0817, 0.1638, 0.285], ["B", 0.0458, 0.7011, 0.6547], ["O", 0.7495, 0.3539, 0.4233], ["Ca", 0.9328, 0.3914, 0.6785], ["Ca", 0.0707, 0.7812, 0.7556], ["Ca", 0.0672, 0.4522, 0.2982], ["B", 0.2424, 0.6664, 0.8009], ["O", 0.9793, 0.1211, 0.4302], ["Ca", 0.3329, 0.0195, 0.7091], ["O", 0.69, 0.9366, 0.8238], ["O", 0.9209, 0.2364, 0.279], ["Ca", 0.4137, 0.7539, 0.2391], ["O", 0.0729, 0.6099, 0.3629], ["B", 0.1946, 0.9482, 0.5296], ["O", 0.1924, 0.3574, 0.236], ["O", 0.325, 0.2996, 0.3255], ["O", 0.3701, 0.5397, 0.4671], ["O", 0.7345, 0.1735, 0.4783], ["O", 0.2853, 0.6465, 0.594], ["Ca", 0.4846, 0.2456, 0.8391], ["B", 0.1571, 0.1023, 0.714], ["O", 0.2884, 0.7266, 0.407], ["Ca", 0.7511, 0.1158, 0.7455], ["B", 0.2552, 0.3236, 0.3663], ["O", 0.7579, 0.5181, 0.7759], ["Ca", 0.4921, 0.8193, 0.7586], ["Ca", 0.4075, 0.9555, 0.4576], ["O", 0.7054, 0.1491, 0.6564], ["O", 0.9982, 0.7111, 0.8392], ["O", 0.2772, 0.0958, 0.8677], ["O", 0.4758, 0.0766, 0.635], ["O", 0.2874, 0.0668, 0.5565], ["O", 0.0945, 0.5604, 0.451], ["B", 0.8326, 0.9809, 0.8191], ["Ca", 0.478, 0.4005, 0.4615], ["O", 0.6109, 0.1464, 0.866], ["O", 0.5966, 0.7126, 0.8609], ["O", 0.8451, 0.8165, 0.5108], ["O", 0.2089, 0.1111, 0.6666], ["Ca", 0.5199, 0.7219, 0.4103], ["O", 0.1675, 0.811, 0.6668], ["O", 0.6507, 0.6926, 0.3494], ["O", 0.0109, 0.6712, 0.6016], ["Ca", 0.3301, 0.8683, 0.5989], ["Ca", 0.7684, 0.6635, 0.8449], ["B", 0.3117, 0.455, 0.2402], ["O", 0.383, 0.1432, 0.4718], ["O", 0.8849, 0.1579, 0.5688], ["B", 0.8136, 0.4412, 0.7875], ["Ca", 0.0928, 0.571, 0.5411], ["O", 0.9209, 0.7492, 0.2998], ["O", 0.2216, 0.8498, 0.5199], ["O", 0.883, 0.9008, 0.8317], ["Ca", 0.3421, 0.485, 0.7224], ["O", 0.8866, 0.2595, 0.4038], ["Ca", 0.1327, 0.3749, 0.4483], ["O", 0.4978, 0.8496, 0.877], ["B", 0.0608, 0.2611, 0.7188], ["Ca", 0.1246, 0.754, 0.2884], ["Ca", 0.8726, 0.874, 0.3631], ["Ca", 0.4601, 0.0415, 0.3069], ["Ca", 0.7119, 0.5563, 0.6911], ["O", 0.1783, 0.3208, 0.864], ["O", 0.7642, 0.5491, 0.6037], ["O", 0.701, 0.9102, 0.7112], ["O", 0.8953, 0.5292, 0.2844], ["B", 0.3698, 0.8119, 0.3656], ["B", 0.2064, 0.0011, 0.334], ["O", 0.0752, 0.3562, 0.5313], ["Ca", 0.3559, 0.2887, 0.6214], ["Ca", 0.6842, 0.1977, 0.5689], ["O", 0.2811, 0.9926, 0.3755], ["B", 0.6445, 0.5746, 0.3527], ["O", 0.8158, 0.3414, 0.7592], ["Ca", 0.4034, 0.502, 0.8518], ["O", 0.5514, 0.6747, 0.7179], ["B", 0.4592, 0.3362, 0.3348], ["O", 0.4621, 0.2966, 0.5436], ["O", 0.0999, 0.0255, 0.3453], ["O", 0.7358, 0.7616, 0.6564], ["O", 0.4737, 0.7606, 0.5011], ["O", 0.0986, 0.389, 0.7355], ["B", 0.1491, 0.6303, 0.406], ["O", 0.9574, 0.6169, 0.6923], ["B", 0.4215, 0.6215, 0.5085], ["B", 0.911, 0.1519, 0.3951], ["O", 0.2756, 0.2976, 0.4166], ["O", 0.4333, 0.5751, 0.5578], ["B", 0.9659, 0.2965, 0.5637], ["B", 0.5547, 0.8689, 0.5372], ["Ca", 0.173, 0.0704, 0.4287], ["B", 0.0054, 0.599, 0.8383], ["O", 0.4929, 0.9069, 0.3836], ["B", 0.8601, 0.6143, 0.3063], ["O", 0.1229, 0.5894, 0.8318], ["Ca", 0.7388, 0.3424, 0.3333], ["O", 0.3359, 0.789, 0.3148], ["O", 0.3271, 0.6146, 0.7963], ["O", 0.5112, 0.9722, 0.229], ["O", 0.4573, 0.2121, 0.7527], ["B", 0.5997, 0.8296, 0.8568], ["O", 0.4257, 0.5591, 0.2452], ["B", 0.7371, 0.7573, 0.4715], ["O", 0.5261, 0.0075, 0.7157], ["O", 0.9086, 0.1116, 0.8025], ["B", 0.7833, 0.2608, 0.4381], ["O", 0.2665, 0.7808, 0.7756], ["O", 0.7328, 0.8494, 0.4396], ["O", 0.8932, 0.578, 0.5244], ["Ca", 0.0086, 0.3452, 0.823], ["B", 0.7318, 0.1859, 0.8791], ["B", 0.8803, 0.5927, 0.5764], ["O", 0.5209, 0.9662, 0.5396], ["O", 0.1459, 0.2118, 0.735], ["B", 0.8183, 0.1503, 0.3102], ["O", 0.1622, 0.3585, 0.353], ["B", 0.9666, 0.8507, 0.4861], ["O", 0.4228, 0.3883, 0.7836], ["O", 0.6508, 0.6242, 0.4744], ["O", 0.5746, 0.4555, 0.8781], ["O", 0.4835, 0.3883, 0.6936], ["O", 0.0794, 0.9497, 0.5131], ["Ca", 0.6719, 0.6729, 0.5743], ["O", 0.9228, 0.9472, 0.2514], ["O", 0.2338, 0.9817, 0.2839], ["O", 0.3083, 0.4637, 0.6336], ["B", 0.6624, 0.7812, 0.6954], ["O", 0.5201, 0.2719, 0.3174], ["O", 0.1342, 0.0014, 0.7489], ["H", 0.6047, 0.0406, 0.2262], ["H", 0.8729, 0.9215, 0.2189], ["H", 0.1372, 0.5879, 0.2041], ["H", 0.9272, 0.8658, 0.2633], ["H", 0.1512, 0.2978, 0.9001], ["H", 0.2598, 0.0089, 0.8797], ["H", 0.5888, 0.4544, 0.9152], ["H", 0.5208, 0.9436, 0.8741]]}, "structure_after_r2scan": {"lattice_angstrom": [[11.424, 0.0, 0.0], [-5.712, 9.894, 0.0], [0.0, 0.0, 25.488]], "sites_fractional": [["W", 0.2242, 0.7749, 0.0504], ["Se", 0.8912, 0.4432, 0.9862], ["Se", 0.8917, 0.4408, 0.117], ["W", 0.3905, 0.1073, 0.0504], ["Se", 0.0569, 0.7742, 0.9853], ["Se", 0.0592, 0.7753, 0.1171], ["W", 0.2236, 0.2737, 0.0503], ["Se", 0.8902, 0.9404, 0.9855], ["Se", 0.891, 0.9415, 0.1166], ["W", 0.3921, 0.6075, 0.0504], ["Se", 0.0565, 0.2738, 0.9851], ["Se", 0.0574, 0.2738, 0.1162], ["W", 0.5561, 0.9403, 0.0514], ["Se", 0.2247, 0.6074, 0.985], ["Se", 0.2263, 0.6085, 0.1153], ["W", 0.5586, 0.4406, 0.0508], ["Se", 0.223, 0.1062, 0.9848], ["Se", 0.2244, 0.1082, 0.1162], ["W", 0.724, 0.7744, 0.0515], ["Se", 0.3928, 0.4414, 0.9851], ["Se", 0.3907, 0.4394, 0.1156], ["W", 0.8902, 0.1074, 0.0509], ["Se", 0.5584, 0.7753, 0.9856], ["Se", 0.5566, 0.7737, 0.1168], ["W", 0.7247, 0.2743, 0.0513], ["Se", 0.3909, 0.9407, 0.9848], ["Se", 0.3894, 0.9413, 0.1163], ["W", 0.8921, 0.6088, 0.052], ["Se", 0.5587, 0.2738, 0.9852], ["Se", 0.557, 0.2735, 0.1164], ["W", 0.0573, 0.9406, 0.0511], ["Se", 0.7264, 0.6092, 0.9859], ["Se", 0.7237, 0.6071, 0.117], ["W", 0.0576, 0.4405, 0.0507], ["Se", 0.7222, 0.106, 0.986], ["Se", 0.7237, 0.107, 0.1169], ["B", 0.2741, 0.532, 0.6063], ["O", 0.8375, 0.0335, 0.3545], ["Ca", 0.8088, 0.99, 0.5081], ["O", 0.672, 0.0865, 0.3169], ["O", 0.9097, 0.3396, 0.5935], ["B", 0.4629, 0.3668, 0.7113], ["O", 0.9361, 0.4929, 0.8133], ["O", 0.4972, 0.3996, 0.3767], ["O", 0.7279, 0.5022, 0.3555], ["Ca", 0.1597, 0.1075, 0.8234], ["O", 0.9444, 0.1754, 0.7066], ["B", 0.5757, 0.076, 0.6813], ["O", 0.135, 0.5696, 0.237], ["B", 0.3371, 0.1191, 0.532], ["O", 0.6288, 0.8345, 0.5651], ["O", 0.8799, 0.2856, 0.8928], ["O", 0.937, 0.7704, 0.4419], ["Ca", 0.8377, 0.9968, 0.6545], ["Ca", 0.8728, 0.5368, 0.4397], ["Ca", 0.0606, 0.1136, 0.2895], ["B", 0.0478, 0.6953, 0.6505], ["O", 0.7292, 0.3105, 0.4333], ["Ca", 0.9217, 0.3727, 0.6832], ["Ca", 0.0679, 0.7719, 0.7549], ["Ca", 0.036, 0.4002, 0.3014], ["B", 0.2426, 0.6431, 0.81], ["O", 0.9523, 0.0779, 0.4371], ["Ca", 0.3149, 0.0317, 0.6844], ["O", 0.7529, 0.9707, 0.844], ["O", 0.8982, 0.1816, 0.2825], ["Ca", 0.3685, 0.7005, 0.236], ["O", 0.0396, 0.5612, 0.3671], ["B", 0.1622, 0.8928, 0.5325], ["O", 0.1739, 0.3054, 0.239], ["O", 0.2984, 0.2504, 0.3321], ["O", 0.3326, 0.4818, 0.4789], ["O", 0.7519, 0.1536, 0.4911], ["O", 0.2439, 0.6269, 0.5936], ["Ca", 0.5466, 0.2633, 0.7924], ["B", 0.1442, 0.1032, 0.7122], ["O", 0.2613, 0.6517, 0.4052], ["Ca", 0.7578, 0.105, 0.7623], ["B", 0.2278, 0.2773, 0.3719], ["O", 0.834, 0.6128, 0.7745], ["Ca", 0.4555, 0.8267, 0.7567], ["Ca", 0.3681, 0.9104, 0.4545], ["O", 0.7124, 0.1486, 0.6722], ["O", 0.0245, 0.7119, 0.854], ["O", 0.3595, 0.1205, 0.8387], ["O", 0.4892, 0.0315, 0.6382], ["O", 0.2556, 0.0038, 0.5643], ["O", 0.0646, 0.5064, 0.454], ["B", 0.8908, 0.0098, 0.8369], ["Ca", 0.4449, 0.3517, 0.4701], ["O", 0.6679, 0.1712, 0.8383], ["O", 0.6277, 0.7267, 0.8532], ["O", 0.8127, 0.7707, 0.5177], ["O", 0.1529, 0.102, 0.6598], ["Ca", 0.4848, 0.6645, 0.4202], ["O", 0.1673, 0.8084, 0.6634], ["O", 0.6199, 0.637, 0.3598], ["O", 0.0046, 0.6734, 0.598], ["Ca", 0.3249, 0.8455, 0.595], ["Ca", 0.8155, 0.6948, 0.8536], ["B", 0.2893, 0.4093, 0.2415], ["O", 0.3455, 0.0949, 0.4801], ["O", 0.8785, 0.1191, 0.5816], ["B", 0.8412, 0.4963, 0.7787], ["Ca", 0.0586, 0.533, 0.5424], ["O", 0.8838, 0.6938, 0.3053], ["O", 0.1932, 0.8017, 0.5157], ["O", 0.9424, 0.929, 0.8469], ["Ca", 0.3248, 0.4978, 0.7217], ["O", 0.8613, 0.2162, 0.4066], ["Ca", 0.1054, 0.3251, 0.4558], ["O", 0.5216, 0.8639, 0.8486], ["B", 0.0608, 0.2578, 0.7321], ["Ca", 0.088, 0.7023, 0.2918], ["Ca", 0.8375, 0.8245, 0.3694], ["Ca", 0.4336, 0.9852, 0.3107], ["Ca", 0.7312, 0.5576, 0.6941], ["O", 0.2474, 0.3268, 0.8632], ["O", 0.761, 0.5613, 0.6062], ["O", 0.682, 0.8997, 0.7261], ["O", 0.8588, 0.4727, 0.2908], ["B", 0.338, 0.7469, 0.3651], ["B", 0.1777, 0.9498, 0.3405], ["O", 0.0702, 0.3136, 0.5421], ["Ca", 0.2827, 0.2924, 0.6128], ["Ca", 0.6787, 0.1469, 0.5783], ["O", 0.2507, 0.9414, 0.3827], ["B", 0.6154, 0.5199, 0.3626], ["O", 0.7656, 0.3856, 0.748], ["Ca", 0.4599, 0.5081, 0.839], ["O", 0.4864, 0.7035, 0.6947], ["B", 0.43, 0.2809, 0.3436], ["O", 0.3942, 0.2452, 0.5515], ["O", 0.0706, 0.9736, 0.351], ["O", 0.7118, 0.7517, 0.6694], ["O", 0.4359, 0.7058, 0.5086], ["O", 0.0877, 0.3812, 0.7495], ["B", 0.1192, 0.5714, 0.408], ["O", 0.9678, 0.6041, 0.6874], ["B", 0.3777, 0.568, 0.5191], ["B", 0.8848, 0.107, 0.4006], ["O", 0.2459, 0.25, 0.4224], ["O", 0.3742, 0.5242, 0.5715], ["B", 0.9572, 0.2584, 0.5728], ["B", 0.5255, 0.8274, 0.537], ["Ca", 0.1388, 0.0217, 0.4344], ["B", 0.0339, 0.6052, 0.8423], ["O", 0.4566, 0.8477, 0.384], ["B", 0.8261, 0.5594, 0.3129], ["O", 0.1483, 0.5896, 0.8521], ["Ca", 0.7089, 0.2884, 0.3435], ["O", 0.2991, 0.7314, 0.3146], ["O", 0.3326, 0.5991, 0.803], ["O", 0.4866, 0.9173, 0.2324], ["O", 0.4412, 0.2394, 0.7125], ["B", 0.6368, 0.8466, 0.85], ["O", 0.3987, 0.52, 0.2437], ["B", 0.7008, 0.7129, 0.4808], ["O", 0.5236, 0.0435, 0.7317], ["O", 0.9627, 0.1381, 0.8175], ["B", 0.7752, 0.2262, 0.4472], ["O", 0.2354, 0.7329, 0.7771], ["O", 0.6979, 0.8063, 0.4485], ["O", 0.8731, 0.5555, 0.5261], ["Ca", 0.0713, 0.3605, 0.8397], ["B", 0.7719, 0.2287, 0.8673], ["B", 0.87, 0.5925, 0.5764], ["O", 0.4996, 0.9301, 0.5312], ["O", 0.1625, 0.2228, 0.7384], ["B", 0.7948, 0.1005, 0.3145], ["O", 0.1361, 0.3134, 0.3577], ["B", 0.9321, 0.8017, 0.4923], ["O", 0.4815, 0.4358, 0.7587], ["O", 0.6084, 0.581, 0.4833], ["O", 0.6285, 0.4559, 0.8579], ["O", 0.4732, 0.4356, 0.6653], ["O", 0.048, 0.8999, 0.5189], ["Ca", 0.6131, 0.6321, 0.5935], ["O", 0.885, 0.8958, 0.2605], ["O", 0.2066, 0.9309, 0.2905], ["O", 0.2195, 0.4393, 0.6441], ["B", 0.6243, 0.78, 0.6974], ["O", 0.4892, 0.2138, 0.3272], ["O", 0.1373, 0.0023, 0.7434], ["H", 0.5785, 0.9884, 0.2276], ["H", 0.8168, 0.8739, 0.2341], ["H", 0.0804, 0.5321, 0.206], ["H", 0.8847, 0.8101, 0.2693], ["H", 0.2579, 0.3061, 0.899], ["H", 0.3679, 0.0565, 0.8605], ["H", 0.6218, 0.411, 0.8908], ["H", 0.5519, 0.9591, 0.8543]]}, "definitions": "The barrier for holes is the channel's valence edge less the insulator's, and that for electrons is the insulator's conduction edge less the channel's. By our own rule, the glass's valence edge passes over one filled level for every 20 anions, which in oxides usually puts it 0.2 to 0.7 eV under the highest, and with nitrogen can put it further. Its conduction edge passes over up to as many empty levels that are spread over fewer than ten atoms.", "run_times": ["r²SCAN and HSE06 on the channel in our DFT code, 2 runs (3 to 12 atoms): 24 to 45 s each on 16 vCPUs (AMD EPYC, Intel Xeon).", "melt, quench and vibrations of the glass with PET-MAD, 6 runs (126 atoms): 2,785 to 2,914 s each on 4 vCPUs (AMD EPYC).", "r²SCAN relaxation of the glass in our DFT code, 6 runs (126 atoms): 351 to 1,269 s each on 16 vCPUs (AMD EPYC).", "levels of the glass in our DFT code, once with HSE06 and twice with dielectric-dependent PBE0, 6 runs (126 atoms): 346 to 601 s each on 16 vCPUs (AMD EPYC, Intel Xeon).", "melt and quench of the film with PET-MAD, 16 runs (156 atoms): 1,121 to 3,226 s each on 4 vCPUs (AMD EPYC, Intel Xeon).", "relaxation of the sheet on the film with PET-MAD and D3, 16 runs (192 atoms): 488 to 885 s each on 4 vCPUs (AMD EPYC).", "r²SCAN+rVV10 relaxation of the stack in our DFT code, 16 runs (192 atoms): 88 to 141 s each on 16 vCPUs (AMD EPYC)."]}